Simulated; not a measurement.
{"formula": "Tl3AsSe3", "space_group": "R3m", "property": "dielectric response", "method": {"name": "r²SCAN perturbation theory for the field, and r²SCAN+rVV10 finite displacements for the vibrations, at 0 K", "program": "dft", "known_error": "In our tests against measurements, in r²SCAN, electronic permittivities of main-group and closed-shell compounds were typically 4% too high (65 crystals), and static ones from 20 to 40 were 16% off (20, mostly measured at room temperature)."}, "notes": ["In our tests on crystals that have gaps under 1.5 eV and no Pb or Bi, the electronic permittivity was up to 40% off.", "The indices and the reflectance, at normal incidence, hold well below the gap and above the vibrations, and the polarisability is by Clausius and Mossotti's relation. A single permittivity is a mean over directions, and the single index and the reflectance follow from the mean electronic permittivity. The principal indices are listed lowest first, and the birefringence is their spread.", "Tensors have x along a and y in the plane of a and b, and a Born tensor is that of the atom at its site's listed position, with a row for each direction of the field.", "The listed frequencies are harmonic, at Γ and transverse, with each degenerate set given once. Stability away from Γ wasn't calculated.", "The static permittivity is for a cell that keeps its shape, so it leaves out any part from a piezoelectric strain.", "The values leave out spin–orbit coupling.", "The remaining notes are on the crystal's structure and ground state.", "Without spin–orbit coupling, a narrow gap in r²SCAN+rVV10 of a compound of Sb, Te, Hg or Tl can be too wide as well as too narrow."], "caution": "Some of these results are doubtful; see the notes after them.", "structure": {"cell": {"a": 9.901, "c": 7.114}, "sites": [["Tl", "9b", 0.1287, 0.8713, 0], ["As", "3a", 0, 0, 0.5905], ["Se", "9b", 0.1257, 0.8743, 0.4427]], "relaxed_in": "r²SCAN+rVV10", "starting_structure": "a calculated one from the Materials Project"}, "values": {"static_permittivity": 23.9, "electronic_permittivity": 10.6, "ionic_permittivity": 13.4, "refractive_index": 3.25, "principal_refractive_indices": [3.102, 3.319, 3.319], "birefringence": 0.218, "reflectance_below_the_gap": 0.28, "electronic_polarisability_Å3_per_formula_unit": 36.6, "static_permittivity_tensor": [[25.4, 0, 0], [0, 25.4, 0], [0, 0, 21.1]], "electronic_permittivity_tensor": [[11.0, 0, 0], [0, 11.0, 0], [0, 0, 9.62]], "born_charges_e": [{"site": "Tl", "mean": 2.1, "tensor": [[1.96, 0.13, 0.61], [0.13, 2.11, -0.35], [0.44, -0.25, 2.24]]}, {"site": "As", "mean": 1.5, "tensor": [[2.44, 0, 0], [0, 2.44, 0], [0, 0, -0.36]]}, {"site": "Se", "mean": -2.6, "tensor": [[-2.74, -0.18, 0.81], [-0.18, -2.95, -0.47], [-0.02, 0.01, -2.12]]}], "infrared_active_frequencies_cm-1": [17, 41, 45, 57, 74, 75, 123, 140, 235, 244], "permittivity_that_each_adds": [0.15, 2.01, 1.07, 5.28, 2.6, 0.18, 1.31, 0.12, 0.63, 0.02], "other_optical_frequencies_cm-1": [36, 78], "highest_polar_longitudinal_frequency_cm-1": 246}, "measured": ["The measured refractive index is 3.141, for light of 5.26 μm polarised along c (quoted by Durvasula and Murarka, GACIAC HB-84-01, 1984).", "The measured refractive index is 3.321, for light of 5.26 μm polarised in the basal plane (quoted by Durvasula and Murarka, GACIAC HB-84-01, 1984).", "An index that is measured with visible or near-infrared light lies above its long-wavelength limit, and the more so the nearer the light is to the gap.", "Measured: refractive index 3.15 (single crystal, at 3390 nm, light polarisation listed as perpendicular, [100] acoustic wave).", "Measured: refractive index 3.15 (single crystal, at 3390 nm, light polarised perpendicular to [100]).", "Measured: static permittivity 34.5.", "Measured: static permittivity 26 (microwave measurement at 9.6 GHz)."], "ground_state": {"method": "r²SCAN+rVV10", "program": "dft", "energy_above_hull_meV_per_atom": 0, "magnetic_order": "none"}, "notes_on_the_results": {"notes": ["The least direct gap is only 0.74 eV in r²SCAN+rVV10, whose gaps are usually too narrow, so the electronic permittivity and the figures that grow with it may be too large. In our tests r²SCAN's ε∞ was 7% above measurement in GaAs, but 29% in Cu₂O, whose band edge has d states.", "Of the 13.4 that the ions add to the mean permittivity, 5.28 comes from the vibration at 57 cm⁻¹ (kinetic energy 42% Tl, 37% Se and 21% As), 2.60 from that at 74 cm⁻¹ (48% Tl, 35% Se and 17% As) and 2.01 from that at 41 cm⁻¹ (87% Tl). The lowest vibration that adds 0.1 or more is at 17 cm⁻¹ (59% Tl and 41% Se), and adds 0.15. The polar vibrations' mean frequency, weighted by what each adds and taken over inverse squares, is 55 cm⁻¹.", "The lowest optical vibration's kinetic energy is 59% Tl and 41% Se, and the highest one's 52% Se and 48% As.", "The lowest frequency is too near zero to tell whether the crystal would distort, since for such a vibration a real one under 20 cm⁻¹ can't be told from an imaginary one."]}, "run_times": {"this_property": ["r²SCAN+rVV10 finite-difference Γ-point phonons with their ground state (7 atoms, 6×6×6 k-mesh): 55 s on 16 vCPUs (AMD EPYC).", "r²SCAN DFPT permittivity and Born charges with their ground state (7 atoms, 6×6×6 k-mesh, further k-points of its own for the field's response): 30 s on 16 vCPUs (AMD EPYC).", "Together these used 23 vCPU-minutes."]}}